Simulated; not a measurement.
{"formula": "CsDyCdSe3", "space_group": "Cmcm", "property": "relaxed structure and ground state", "method": {"name": "BLYP", "program": "our DFT code", "in_general": "The crystal is relaxed with density functional theory in our DFT code, a plane-wave PAW code, using BLYP, a GGA functional, with spin. DFT starts from a learned potential's guess (PET-MAD or PET-OMat) where that lies near the starting structure, and from the starting structure too where the guess goes far. A few collinear magnetic orders are tried wherever a moment survives, and the relaxation keeps the starting symmetry unless such an order lowers it. All this is at 0 K, for perfectly ordered crystals, without zero-point energy, spin–orbit coupling, a Hubbard U or long-range dispersion forces.", "caveats": ["Holding 4f in the core can leave false steps in formation energy against La and Lu, which keep it in the valence. We haven't measured them in BLYP. A frozen 4f shell overstates the lanthanides' contraction. In our r²SCAN tests against measured cells, insulators' volumes were typically 2% too large with Pr or Nd and 1 to 2% too small with Dy to Tm, against 0.5% too large with Y, La or Lu.", "Our PAW files hold the 4f electrons of Dy in the core, as those of a trivalent ion, so its 4f moments and levels are left out unless a method treats that shell by name."]}, "notes": ["Dy is calculated as trivalent, with its 4f electrons held in the core, so their moment and levels are left out. Its PAW file is pslibrary's, regenerated by Quantum ESPRESSO 7.5's atomic code with an added f projector that was set by agreement with VASP.", "Holding 4f in the core can leave false steps in formation energy against La and Lu, which keep it in the valence. We haven't measured them in BLYP. A frozen 4f shell overstates the lanthanides' contraction. In our r²SCAN tests against measured cells, insulators' volumes were typically 2% too large with Pr or Nd and 1 to 2% too small with Dy to Tm, against 0.5% too large with Y, La or Lu."], "values": {"volume_Å3_per_atom": 35.39, "density_g_per_cm3": 5.04, "formation_energy_eV_per_atom": -1.413, "band_gap_eV": 1.94, "least_direct_gap_eV": 1.94, "magnetic_order_without_4f_moments": "none"}, "structure": {"cell": {"a": 4.395, "b": 16.836, "c": 11.477}, "sites": [["Cs", "4c", 0, 0.2587, 0.25], ["Dy", "4a", 0, 0, 0], ["Cd", "4c", 0, 0.5409, 0.25], ["Se", "4c", 0, 0.9429, 0.25], ["Se", "8f", 0, 0.386, 0.5459]], "relaxed_in": "BLYP", "starting_structure": "a measured one from the Crystallography Open Database", "before_relaxation": {"space_group": "Cmcm", "cell": {"a": 4.242, "b": 15.827, "c": 11.083}, "sites": [["Cs", "4c", 0, 0.2574, 0.25], ["Dy", "4a", 0, 0, 0], ["Cd", "4c", 0, 0.5417, 0.25], ["Se", "4c", 0, 0.9402, 0.25], ["Se", "8f", 0, 0.3798, 0.5453]]}}, "measured": ["Measured at 153 K: a = 4.242 Å, b = 15.827 Å and c = 11.083 Å (Mitchell et al., Inorganic Chemistry, 2003; COD 4313794). The relaxed volume is 14.1% larger. In the measured cell, the relaxed fractional coordinates put every atom within 0.10 Å of its measured place."], "notes_on_the_results": {"notes": ["Relaxed CsDyCdSe₃: space group Cmcm, 12 atoms in the primitive cell, 35.39 Å³ per atom, 5.04 g/cm³", "Neighbours: Cs has 8 Se (2 at 3.80, 2 at 4.02 and 4 at 4.03 Å). Dy has 6 Se (4 at 2.96 and 2 at 3.03 Å) [DySe₆ octahedron, angles 84 to 96°]. Cd has 4 Se (2 at 2.65 and 2 at 2.75 Å) [CdSe₄ tetrahedron, angles 106 to 125°]. Se1 has 2 Cd at 2.75 Å (106° apart), 2 Dy at 3.03 Å and 2 Cs at 3.80 Å. Se2 has 1 Cd at 2.65 Å, 2 Dy at 2.96 Å and 3 Cs (1 at 4.02 and 2 at 4.03 Å). The shortest Dy–Cd distance is 3.68 Å.", "Formation energy: −1.413 eV per atom, from bcc Cs (space group Im-3m), hcp Dy (space group P6_3/mmc), hcp Cd (space group P6_3/mmc) and trigonal Se (space group P3_121).", "Magnetism: no moments survive from a start with parallel spins. Dy's 4f moment is left out, since its 4f electrons are held in the core.", "Band gap (BLYP): 1.94 eV, direct, at Γ."]}, "run_times": {"this_calculation": ["Our DFT code, BLYP single point (12 atoms, 24 k-points, spin-polarised): 30 s on 4 vCPUs (AMD EPYC).", "Our DFT code, BLYP relaxation, 2 runs (12 atoms, 24 k-points): 24 s (4 steps) and 58 s (7 steps) on 4 vCPUs (AMD EPYC).", "Our DFT code, BLYP relaxation (12 atoms, 120 k-points, 2 steps): 10 s on 16 vCPUs (AMD EPYC).", "Our DFT code, BLYP single point with band energies, 2 runs (12 atoms, 24 k-points): 10 s (bands at 4 k-points) and 22 s (bands at 48 k-points) on 4 vCPUs (AMD EPYC).", "Together these used 12 vCPU-minutes."]}}